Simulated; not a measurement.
{"material": "amorphous Si₅₅Al₄₅ oxynitride with 38% N", "family": "silicate glasses and oxynitrides", "design": {"base": "Al", "second": "Si", "second_percent": 55, "third": null, "third_percent": 0, "fourth": null, "fourth_percent": 0, "nitrogen": 38}, "nominal_atomic_percent": {"Al": 18.06, "N": 22.75, "O": 37.12, "Si": 22.07}, "method": "One cell of this glass, which learned potentials quenched from the melt and DFT then relaxed. One cell's values scatter about the glass's. Springs kept the hot anions from pairing. So fast a quench leaves more disorder than a real glass has, and the composition may really crystallise or unmix. VASP then calculated the cells in r²SCAN+rVV10 at one k-point, without spin. A cell counts as relaxed if no force is over 0.15 eV/Å. A learned potential proposes how the ions follow a strain or a field, and directions in which it slides are pinned. That can leave one cell's modulus a fifth too high. The moduli are Voigt's averages, an upper bound. Neighbours are counted within 1.32 times the cation's usual distance to its three nearest anions, and their means are over the cations. The mean bond length averages each kind of bond's median. The formation energy is from the elements' crystals and molecules, whose runs had their own cutoff and k-meshes, with no correction. The electrons' responses are plain r²SCAN's. The spectrum is of independent electrons on a finer mesh, with the empty bands raised by HSE06's shift. Tauc's line is fitted where α is 30,000 to 200,000 per cm, and no gap is given where it ends well below the cells' lowest transitions. The index is at 633 nm, from ε∞ in a finite field, with that spectrum's dispersion.", "check_against_measurements": {"summary": "Against measurements on dense films and bulk glasses of oxides and oxynitrides, this method's mean error, and its root-mean-square error in a change, were: density 1% low and 5% (45 cases); Young's modulus 18% low and 21% (29 cases); index 1% high and 3% (34 cases); dielectric constant κ 3% low and 37% (76 cases); Tauc gap 13% low and 23% (31 cases, and 1 with no value). Over amorphous materials of all sorts, they were 1% high and 2% for 50 bond lengths, and 1% high and 13% for 53 coordination numbers. No formation energy or thermal conductivity was compared.", "properties": {"density": {"bar": "met", "least_change_taken_as_resolved": "12%"}, "Young's modulus": {"bar": "missed, with an error in a change of 21% (23% among films), against a bar of 11% and 64% for predicting no change", "least_change_taken_as_resolved": "26%"}, "refractive index": {"bar": "missed, with an error in a change of 4.1% among films, against a bar of 3.5% and 19% for predicting no change", "least_change_taken_as_resolved": "7%"}, "dielectric constant κ": {"bar": "missed, with an error in a change of 37% (45% among films), against a bar of 15% and 90% for predicting no change", "least_change_taken_as_resolved": "57%"}, "Tauc gap": {"bar": "missed, with an error in a change of 23%, against a bar of 9% and 39% for predicting no change", "least_change_taken_as_resolved": "26%"}, "mean bond length": {"bar": "missed, with an error in a change of 2.7% among films, against a bar of 2% and 22% for predicting no change", "least_change_taken_as_resolved": "4%"}, "mean coordination number": {"bar": "missed, with an error in a change of 13% (15% among films), against a bar of 10% and 69% for predicting no change", "least_change_taken_as_resolved": "17%"}}}, "atoms_in_the_cell": {"Al": 19, "N": 23, "O": 38, "Si": 22}, "density_g_per_cm3": 2.913, "youngs_modulus_gpa": 158.086, "mean_coordination": 4.146, "mean_bond_length_angstrom": 1.757, "formation_energy_ev_per_atom": -2.276, "bulk_modulus_gpa": 92.321, "shear_modulus_gpa": 65.077, "failures": [], "structure_from_the_learned_potential": {"cubic_cell_side_angstrom": 10.606, "positions_angstrom": {"Al": [[0.599, 4.498, 2.387], [6.707, 8.785, 6.382], [3.151, 3.937, 0.908], [4.217, 0.715, 4.939], [10.242, 10.529, 0.191], [4.851, 0.019, 8.16], [6.118, 2.226, 1.231], [2.603, 9.396, 9.963], [6.4, 4.404, 8.877], [3.065, 1.234, 2.076], [9.371, 8.838, 6.413], [10.287, 7.999, 9.722], [0.268, 5.151, 9.711], [5.306, 10.361, 0.671], [9.131, 3.685, 7.281], [8.528, 4.797, 0.324], [0.179, 2.146, 8.466], [0.412, 2.373, 0.905], [5.499, 7.375, 9.919]], "N": [[10.353, 4.228, 0.735], [0.558, 3.096, 3.57], [5.766, 8.467, 4.735], [2.525, 9.151, 8.106], [3.058, 7.994, 0.559], [7.384, 5.122, 1.752], [6.215, 3.022, 5.687], [2.742, 4.889, 10.014], [6.922, 0.652, 0.599], [9.211, 6.27, 9.539], [3.988, 7.057, 8.917], [2.353, 10.101, 2.162], [4.035, 1.251, 6.798], [4.893, 3.538, 8.293], [2.142, 2.539, 1.287], [5.303, 9.016, 7.55], [3.49, 7.393, 6.151], [8.004, 10.104, 6.36], [7.626, 4.811, 7.375], [2.188, 2.621, 8.542], [9.13, 1.921, 7.562], [5.94, 0.635, 4.275], [3.341, 7.571, 3.392]], "O": [[1.132, 0.597, 7.571], [4.853, 5.295, 2.982], [4.996, 9.366, 2.221], [7.977, 7.615, 7.277], [1.121, 6.782, 9.755], [4.633, 1.237, 1.414], [10.562, 0.722, 1.744], [7.416, 3.719, 10.095], [7.381, 5.343, 4.55], [8.915, 8.01, 4.944], [3.425, 9.804, 4.902], [8.137, 10.439, 8.952], [10.467, 1.496, 10.062], [0.856, 0.565, 4.182], [5.002, 3.79, 0.921], [5.272, 5.493, 6.158], [6.581, 6.228, 9.099], [4.133, 10.424, 9.848], [6.498, 2.789, 2.828], [7.702, 9.514, 3.041], [10.304, 8.827, 8.132], [0.492, 9.166, 5.932], [2.847, 4.963, 7.285], [6.322, 1.213, 7.82], [2.306, 5.199, 2.206], [8.486, 2.368, 4.3], [0.85, 9.408, 10.317], [3.151, 1.755, 3.852], [1.762, 2.394, 5.889], [9.831, 4.133, 5.779], [2.997, 5.206, 4.726], [8.653, 7.122, 2.632], [10.436, 3.974, 8.481], [9.565, 4.842, 3.328], [6.331, 8.892, 10.418], [5.207, 6.376, 0.701], [10.379, 9.055, 2.929], [9.034, 9.206, 0.218]], "Si": [[5.371, 2.404, 7.094], [8.931, 8.495, 3.443], [3.835, 8.145, 7.643], [1.06, 9.513, 7.368], [1.565, 2.008, 4.35], [3.65, 5.72, 6.128], [2.807, 6.652, 10.057], [2.383, 1.676, 7.204], [7.608, 9.977, 10.382], [8.039, 0.666, 7.55], [6.831, 2.124, 4.242], [9.689, 3.468, 4.361], [6.179, 9.665, 3.602], [8.138, 5.682, 3.138], [3.337, 8.673, 2.09], [3.372, 5.871, 3.305], [0.768, 10.314, 2.821], [4.041, 8.316, 4.832], [6.655, 4.721, 5.867], [8.015, 6.344, 8.268], [3.185, 3.998, 8.567], [5.713, 5.164, 1.599]]}}, "structure_relaxed_by_dft": {"cubic_cell_side_angstrom": 10.551, "positions_angstrom": {"Al": [[0.586, 4.49, 2.381], [6.675, 8.709, 6.344], [3.118, 3.94, 0.901], [4.207, 0.722, 4.901], [10.164, 10.479, 0.201], [4.827, 0.007, 8.116], [6.209, 2.306, 1.078], [2.582, 9.397, 9.927], [6.337, 4.314, 8.904], [3.114, 1.271, 2.041], [9.346, 8.75, 6.358], [10.203, 7.955, 9.691], [0.287, 5.105, 9.68], [5.316, 10.368, 0.666], [9.088, 3.671, 7.245], [8.469, 4.761, 0.352], [0.164, 2.115, 8.414], [0.391, 2.365, 0.897], [5.462, 7.328, 9.904]], "N": [[10.282, 4.201, 0.744], [0.566, 3.112, 3.578], [5.75, 8.405, 4.696], [2.531, 9.113, 8.075], [3.012, 7.969, 0.547], [7.326, 5.131, 1.76], [6.166, 3.006, 5.632], [2.648, 4.865, 9.952], [6.956, 0.655, 0.561], [9.135, 6.193, 9.517], [3.971, 6.986, 8.878], [2.379, 10.086, 2.124], [4.011, 1.225, 6.765], [4.842, 3.484, 8.27], [2.118, 2.539, 1.285], [5.288, 8.954, 7.513], [3.445, 7.359, 6.12], [7.982, 10.015, 6.288], [7.547, 4.745, 7.377], [2.156, 2.571, 8.516], [9.075, 1.909, 7.504], [5.92, 0.639, 4.238], [3.33, 7.541, 3.361]], "O": [[1.093, 0.572, 7.526], [4.811, 5.23, 3.023], [4.994, 9.349, 2.196], [7.901, 7.523, 7.238], [1.076, 6.762, 9.735], [4.674, 1.327, 1.349], [10.496, 0.729, 1.751], [7.293, 3.582, 10.184], [7.335, 5.353, 4.553], [8.92, 7.893, 4.899], [3.413, 9.761, 4.87], [8.137, 10.327, 8.86], [10.374, 1.496, 10.015], [0.885, 0.569, 4.166], [4.95, 3.856, 0.873], [5.207, 5.456, 6.139], [6.528, 6.129, 9.134], [4.131, 10.39, 9.8], [6.527, 2.771, 2.736], [7.708, 9.48, 3.037], [10.253, 8.702, 8.062], [0.521, 9.089, 5.877], [2.789, 4.916, 7.251], [6.304, 1.189, 7.755], [2.277, 5.205, 2.17], [8.454, 2.38, 4.292], [0.834, 9.391, 10.236], [3.167, 1.782, 3.827], [1.754, 2.387, 5.873], [9.77, 4.18, 5.765], [2.92, 5.177, 4.702], [8.638, 7.102, 2.569], [10.382, 3.941, 8.448], [9.518, 4.85, 3.318], [6.3, 8.84, 10.341], [5.145, 6.446, 0.807], [10.386, 8.991, 2.9], [8.991, 9.113, 0.209]], "Si": [[5.336, 2.382, 7.045], [8.931, 8.447, 3.415], [3.827, 8.087, 7.614], [1.063, 9.432, 7.327], [1.579, 2.022, 4.328], [3.585, 5.687, 6.099], [2.762, 6.63, 10.005], [2.361, 1.639, 7.173], [7.578, 9.905, 10.294], [8.009, 0.635, 7.469], [6.801, 2.126, 4.172], [9.651, 3.484, 4.358], [6.176, 9.616, 3.582], [8.092, 5.687, 3.135], [3.34, 8.643, 2.061], [3.335, 5.847, 3.292], [0.8, 10.275, 2.8], [4.024, 8.271, 4.805], [6.595, 4.696, 5.849], [7.944, 6.274, 8.256], [3.136, 3.956, 8.529], [5.661, 5.183, 1.629]]}}, "run_times": ["melt and quench on the learned potential PET-MAD-S 1.6 (with VASP's single points, to correct its pressure), 6 runs (97 to 102 atoms): 5,238 to 6,660 s each on 4 vCPUs (AMD EPYC, Intel Xeon).", "r²SCAN+rVV10 relaxation in VASP, 6 runs (97 to 102 atoms): 261 to 416 s each on 16 vCPUs (AMD EPYC, Intel Xeon).", "r²SCAN response to a field in VASP, 4 runs (97 to 102 atoms): 392 to 834 s each on 16 vCPUs (AMD EPYC, Intel Xeon).", "r²SCAN+rVV10 force constants in VASP, 4 runs (97 to 102 atoms): 314 to 1,457 s each on 16 vCPUs (AMD EPYC, Intel Xeon).", "r²SCAN+rVV10 elastic constants in VASP, 6 runs (97 to 102 atoms): 663 to 818 s each on 16 vCPUs (AMD EPYC).", "HSE06 levels in VASP, 4 runs (97 to 102 atoms): 78 to 121 s each on 16 vCPUs (AMD EPYC, Intel Xeon).", "r²SCAN optical spectrum in VASP, 4 runs (97 to 102 atoms): 323 to 601 s each on 16 vCPUs (AMD EPYC, Intel Xeon)."]}